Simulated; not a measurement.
{"formula": "AgPdSn2F11", "space_group": "C2/m", "property": "band gap", "method": {"name": "HSE06, without phonons or spin–orbit coupling", "program": "dft", "known_error": "In our one test on a magnet of a 4d or 5d metal HSE06's gap was about 2 eV wider than the measured one, and in 44 magnetic insulators of 3d metals it missed by 0.7 eV on average."}, "notes": ["Whether the gap is direct is judged in the zone of the magnetic cell, which is twice as large as the crystal's primitive cell and folds its bands.", "Spin–orbit coupling, which is left out, may change this gap.", "The remaining notes are on the crystal's structure and ground state.", "r²SCAN can choose the wrong magnetic order, or give one to a crystal that really has none."], "structure": {"cell": {"a": 9.207, "b": 6.917, "c": 7.738, "beta": 114.21}, "sites": [["Ag", "2a", 0, 0, 0], ["Pd", "2c", 0, 0, 0.5], ["Sn", "4i", 0.491, 0, 0.7629], ["F", "2d", 0, 0.5, 0.5], ["F", "4g", 0, 0.336, 0], ["F", "4i", 0.2587, 0, 0.666], ["F", "4i", 0.2802, 0, 0.1246], ["F", "8j", 0.0234, 0.215, 0.3084]], "relaxed_in": "r²SCAN", "starting_structure": "a calculated one from the Open Quantum Materials Database"}, "values": {"band_gap_eV": 2.5, "gap_type": "indirect", "least_direct_gap_eV": 2.6, "band_gap_with_spin_orbit_eV": null}, "ground_state": {"method": "r²SCAN", "program": "dft", "energy_above_hull_meV_per_atom": 23, "band_gap_eV": 0.87, "band_gap_with_spin_orbit_eV": 0.82, "magnetic_order": "antiferromagnetic"}, "notes_on_the_results": {"notes": ["HSE06 with spin–orbit coupling isn't set up here for magnets. The change that the coupling makes in r²SCAN would leave a gap of 2.45 eV, but what it does to this partly filled shell there needn't hold in HSE06."]}, "run_times": {"this_property": ["HSE06 single point with band energies (30 atoms, 18 k-points, bands at 5 k-points, spin-polarised): 1.8 min on 16 vCPUs (AMD EPYC)."]}}